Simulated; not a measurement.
{"title": "Selective deposition: Hf(NMe₂)₄ [tetrakis(dimethylamido)hafnium] on a layer of the inhibitor hexyne [3-hexyne] on bare Mo(110)", "layer": {"each_molecule_binds_by": "hexyne → C₆H₉* + ½ H₂", "molecules_in_the_full_cell": 5, "molecules_per_nm2": 3.3, "note": "The layer is taken as given here, whether or not it would form and last at a process's temperature."}, "notation": "A star marks what is bound to the surface, and an inhibitor's group is written as its formula in square brackets.", "series": [{"series": "Selective deposition: Hf(NMe₂)₄ [tetrakis(dimethylamido)hafnium] on a layer of hexyne [3-hexyne] on each surface", "what_changes": "the surface"}, {"series": "Selective deposition: each precursor on a layer of hexyne [3-hexyne] on bare Mo(110)", "what_changes": "the precursor"}, {"series": "Selective deposition: Hf(NMe₂)₄ [tetrakis(dimethylamido)hafnium] on a layer of each inhibitor on bare Mo(110)", "what_changes": "the inhibitor"}], "method": {"slab": "The slab was cut from the bulk crystal, with 4 atomic layers. The lowest 2 are held at the bulk's places. Its pattern was then repeated in a wider cell. Learned potentials proposed the layer's packing. For this record DFT relaxed all but the 44 held atoms of the slab's 163 (Mo₈₈C₃₀H₄₅), in a periodic cell of 12.96 by 13.34 Å at 117° (1.54 nm²) that is 30 Å high. Those atoms and that height are the full layer's.", "dft": "Plane-wave PAW DFT, with a cutoff of 510 eV (around which the plane waves fade out), a 2×2 mesh of k-points shifted from Γ by 0.5 and 0.5 of a step, Gaussian smearing of 0.2 eV and a dipole correction. Each gas is one molecule in a box, at the same cutoff. Structures were converged on r²SCAN+rVV10's own forces, to 0.05 eV/Å, or at worst 0.1, unless a doubt says otherwise, by our optimiser, in which a learned potential only chooses the next point. Each energy is then a single point with a search for lower electronic states, magnetic ones included. The values in optB88-vdW and rev-vdW-DF2 are such single points on r²SCAN+rVV10's structures, and not those methods' own minima or saddles.", "search": "The structures were proposed by the potential PET-MAD (PET-MAD-S 1.6, learned from r²SCAN without spin), with D3(BJ) added. For binding, the whole precursor was dropped on the layer from up to 28 starts, and the lowest were briefly annealed with the layer. A reaction's own start counts as bound too, unless the potential's way in to it has a hump that would hinder it. A lower start behind such a hump is noted, or listed as a reaction if it binds by over 1.8 eV. Each search's energies count from the lowest, in DFT, of a few forms of the layer alone, among them any lower one that it had itself made. These reactions were searched, unless a note says otherwise: the sort that is fastest on the clean face and up to two others, at the roomiest places that the layer leaves, and the likeliest of a few sorts of attack on the inhibitor. For each, the precursor was lowered into the layer from up to 28 starts, held with its bonds half made, and annealed. The lowest structures were climbed to saddles, or scanned along those bonds. Where the top was low, the precursor was also drawn back out by stages, to look for a higher point on its way in. DFT then converged the best path's top and its products, but didn't follow the path between them. A saddle has a negative curvature in DFT along the reacting bonds, and may have soft unstable motions besides. Where none was reached, the top is a structure that springs held, without the springs' energy, which can lie above or below the true saddle. Where the way in has a top too, the values are for the one whose free energy at 500 K is estimated to be higher, and each rate takes whichever is higher by its own method and temperature. A second learned potential also annealed some of the best structures, and its structure is used where DFT found that clearly lower. A lower pose or path, or another reaction altogether, may exist.", "states": "All of these are r²SCAN+rVV10's, unless a key names another method. An atom's number is its place in the cell, and a bonded neighbour is any atom within about 1.3 times the sum of the covalent radii, which at a saddle can be a mere contact. Energies count from the surface before the step, with any arriving gas far away. Atoms' moments are Hirshfeld's. The dipole is the whole cell's, and is positive where its positive end is on top. The room above a site is the mean distance to the inhibitors' nearest heavy atom from points 1.5, 3 and 4.5 Å above it, each counted up to 6 Å. Positions are those of the precursor and the atoms that hold it, with the vacuum along +z.", "rates": "Rates are by transition-state theory, from each named method's energies on r²SCAN+rVV10's structures, with a value for each temperature. The spread is the range of the methods' logarithms. rev-vdW-DF2 and optB88-vdW are close kin, so their agreement shows little. Gases are ideal, with their translation, rigid rotation, symmetry number and spin. Estimated vibrations come from a rule of ours, which turns a gas's rigid motions into soft vibrations and is fitted to calculated ones, so their prefactors are only typical ones. On 919 calculated states, most of them outside that fit, it misses the free energy's thermal part by 12% on average (about 13-fold in a rate at 280 °C), and by far more with bulky ligands, so it's shifted to match a like calculated state where there is one. For a bulky precursor that is bonded or reacting on an insulator's layer, that shift instead comes from fits of ours to how tightly its structure is held, made on about 4,000 calculated states. With each face left out in turn, they miss those states' thermal part by 5% on average (about threefold in a rate at 250 °C). They're less sure in the most crowded states, and at a top that is no saddle. On a conductor's layer the same fits are used, and are less sure, since they were made on insulators. They're corrected there by half of their mean miss on the clean face, for that precursor or else for others. Every site is taken to cover 0.2 nm², to match the calculated one, to ignore its neighbours and to trap each molecule that strikes it while it's empty. Desorption follows from that by detailed balance. “At once” marks a constant over kT/h, about 10¹³ s⁻¹, where this theory fails and no spread is given. A reaction's rate is how fast an unreacted site is converted for good, if that were its only reaction. A product can fall back until its by-product leaves, or until a further step uses it up, which is assumed to take a second. Only the time that a site spends unreacted is counted, so a rate can exceed that step's. An H atom that splits off an arriving molecule on a metal is assumed not to return. The rate includes the wait for a molecule, so it can't exceed the collisions, and methods that all reach that limit may still differ on the barrier. Tunnelling, other conformers and a weakly bound molecule's free gliding are left out, so the spread isn't the whole error. These are single steps on an ideal face, and not rates of growth."}, "known_errors": ["This method's transition states missed our check against measurements: r²SCAN+rVV10 put 18 of 19, mostly of small molecules on silicon and metals, lower against the gas than experiments do, and was off by 0.38 eV on average (76% of their mean size, or 3.7 decades in a rate at 250 °C), and rev-vdW-DF2 by 0.30 eV (59%). A second check judged r²SCAN+rVV10's mean errors by pass marks that we fixed beforehand. Its measurements are mostly of small molecules, and its desorptions mostly of weakly bound ones, near 200 K. The 55 free-energy barriers to desorption from metals were 22% off, mostly too high, which passes, but is no better than guessing one value for all (rev-vdW-DF2 was 30% off, mostly too low, and misses). Without Au and Ag r²SCAN+rVV10's error is 32%, which would miss. The 31 on bare oxides and graphite were 18% off, which passes (rev-vdW-DF2 was 29% off, and misses). The 20 prefactors of desorption were 1.5 decades off, mostly too high, which only just passes, but is no better than guessing one value for all. The 16 free-energy barriers to a first reaction on metals were 26% off, mostly too low, which misses (rev-vdW-DF2 was 26% off, mostly too low, and misses). The 14 free-energy barriers to a layer's decomposition on metals were 51% off, mostly too high, which misses, and is no better than guessing one value for all (rev-vdW-DF2 was 50% off, and misses). The worst was four times too high, in a perfect layer that left its fragments no free site, and 3 more layers gave no value. The 10 chances that a precursor reacts at a collision were 4.2 decades off, too high in 8, which misses, and is no better than guessing one value for all (rev-vdW-DF2 was 4.0 decades off, too high in 8, and misses). About half of those references are our estimates from the dose that saturates a face, whereas the calculation is for its best site. The 12 chances that H₂ or CH₄ reacts at a collision with a metal were 1.6 decades off, too high in 12, which passes (rev-vdW-DF2 was 1.0 decades off, too high in 10, and passes). The 43 full layers' densities were 27% off, which misses. On metals the outcome was right for 42 of 43 molecules that react on heating, and 18 of 27 that leave whole, which misses. Another 5 of its slowest cases hadn't ended. No rate was checked for a precursor of Mo, Ru or Hf, on a native oxide, or for any precursor on a layer.", "The layer is one packing in a small periodic cell, on an ideal slab, and a missing molecule repeats in every cell. A real layer has a range of gaps, and boundaries and dirt, and can spread aside to make room. A co-reactant can also change it, as by hydrolysing a silane's remaining ligands. So these numbers don't say whether a real film grows. No barrier in a layer has been checked against a measurement.", "Forty cases on layers were searched again, from another seed and with twice the effort. In r²SCAN+rVV10, 76 bound states moved by 0.06 eV on average (5% of the binding), and three were lower by 0.2 to 0.9 eV. 126 reactions' tops moved by 0.15 eV (13% of their mean distance from the gas's level): 12 were lower by 0.2 to 1.3 eV, and 14 higher by 0.2 to 1.0. So the fastest rate at 250 °C moved over a hundredfold on 17 of 75 faces. Both searches share their potentials and their rules for sites, and can miss the same path.", "Outside the rates, energies are electronic ones, extrapolated to no smearing, with no zero-point, thermal or entropy terms and no spin–orbit coupling. They hold for this slab and coverage, and the slab's size wasn't varied for this case.", "These are calculated steps on ideal slabs, and no forecast of whether or where a film grows, even where the methods agree. A rule that we built on such steps called 22 of 50 published cases of selective deposition rightly (44%), where always saying “no selectivity” gets 25."], "on_the_full_layer": {"the_layer_alone": {"room_above_the_roomiest_site_Å": 2.3, "work_function_eV": 3.39, "dipole_e_Å": 1.23}, "binding": {"value": {"quantity": "adsorption energy of the whole precursor, which is negative where it binds", "eV": {"r²SCAN+rVV10": -0.76, "optB88-vdW": -0.91, "rev-vdW-DF2": -0.62}, "agreement": "The slab's 3 methods with dispersion agree on the sign, and span 0.29 eV, or 38% of r²SCAN+rVV10's value."}, "held_by": "no bond or hydrogen bond, going by distances", "shortest_distances_Å": {"its H to an inhibitor's H": 2.13}, "height_of_its_Hf_above_the_undisturbed_layer's_highest_heavy_atom_Å": 3.5, "bader_charge_of_the_bound_molecule_e": 0.02}, "reactions": [{"sort": "scission of one of its C–H bonds", "equation": "Hf(NMe₂)₄ → C₈H₂₃HfN₄* + H*, by C–H scission", "outcome": "DFT converged a saddle, which in the learned potential leads from the whole precursor to the products. On the way in between the inhibitors, the potential found no hump that lay above both its own top of the reaction and a level 1.1 eV under the gas.", "doubts": ["Some of these results are doubtful; see the notes after them."], "values": [{"quantity": "energy of the saddle, from the layer and the gas apart", "eV": {"r²SCAN+rVV10": 1.51, "optB88-vdW": 1.61, "rev-vdW-DF2": 1.8}, "agreement": "The slab's 3 methods with dispersion agree on the sign, and span 0.29 eV, or 19% of r²SCAN+rVV10's value."}, {"quantity": "barrier, from the bound precursor to the saddle", "eV": {"r²SCAN+rVV10": 2.28, "optB88-vdW": 2.53, "rev-vdW-DF2": 2.43}, "agreement": "The slab's 3 methods with dispersion span 0.25 eV, or 11% of r²SCAN+rVV10's value."}, {"quantity": "that top less the same reaction's on the clean face, each from its own reactants apart, in its own cell and at its own best site, which needn't be the same one", "eV": {"r²SCAN+rVV10": 4.76, "optB88-vdW": 4.39, "rev-vdW-DF2": 4.62}, "agreement": "The slab's 3 methods with dispersion agree on the sign, and span 0.37 eV, or 8% of r²SCAN+rVV10's value."}, {"quantity": "reaction energy with all the products on the surface, from the layer and the gas apart", "eV": {"r²SCAN+rVV10": 0.09, "optB88-vdW": 0.02, "rev-vdW-DF2": 0.27}, "agreement": "The slab's 3 methods with dispersion agree on the sign, and span 0.25 eV, about a value near zero."}], "states": [{"state": "the reaction's top", "energy_eV": 1.51, "lengths_Å": {"C183–H188": 1.73, "H188–Mo85": 1.86, "C183–Mo85": 2.42}, "height_of_its_Hf_above_the_undisturbed_layer's_highest_heavy_atom_Å": 1.7, "bonded_neighbours_Å": {"Mo85": "H188 1.86, H187 2.04, C183 2.42, 10 Mo at 2.67 to 3.29", "C183": "H186 1.08, H187 1.16, N184 1.35, Mo85 2.42", "H188": "Mo85 1.86, Mo88 2.17"}, "bader_charges_e": {"Mo85": 0.16, "C183": 0.4, "H188": -0.27}, "work_function_eV": 2.71, "dipole_e_Å": 1.81}, {"state": "the products on the surface", "energy_eV": 0.09, "lengths_Å": {"C183–H188": 7.48, "H188–Mo85": 1.9, "C183–Mo85": 9.17}, "height_of_its_Hf_above_the_undisturbed_layer's_highest_heavy_atom_Å": 3.5, "bonded_neighbours_Å": {"Mo85": "H188 1.90, 10 Mo at 2.61 to 3.25", "C183": "H186 1.08, H187 1.08, N184 1.35", "H188": "Mo85 1.90, Mo88 1.97, Mo86 1.98"}, "bader_charges_e": {"Mo85": 0.1, "C183": 0.44, "H188": -0.47}, "moments_muB": {"cell": -0.82, "Mo85": 0.0, "C183": -0.45, "H188": 0.0}, "work_function_eV": 2.93, "dipole_e_Å": 1.62}], "positions_Å": {"the reaction's top": "Mo85 0.40 2.71 12.77; Mo88 -2.28 2.16 12.67; H162 -2.32 2.56 17.68; Hf164 -0.21 3.20 18.44; C165 -0.99 0.24 19.00; N166 -0.59 1.53 19.51; C167 -0.45 1.54 20.96; H168 -1.99 -0.05 19.37; H169 -0.29 -0.55 19.29; H170 -1.04 0.26 17.91; H171 0.29 0.80 21.29; H172 -0.13 2.52 21.31; H173 -1.41 1.30 21.45; C174 -2.55 4.40 20.05; N175 -1.56 4.60 19.00; C176 -1.69 5.90 18.40; H177 -2.44 5.16 20.84; H178 -2.45 3.42 20.50; H179 -3.57 4.49 19.64; H180 -1.02 6.01 17.54; H181 -2.72 6.07 18.03; H182 -1.47 6.71 19.11; C183 0.25 3.11 15.15; N184 0.41 2.69 16.42; C185 1.42 1.67 16.65; H186 -0.39 3.98 15.05; H187 1.25 3.18 14.56; H188 -0.69 2.07 14.14; H189 1.04 0.86 17.28; H190 2.31 2.08 17.13; H191 1.69 1.23 15.69; C192 2.52 2.97 19.86; N193 1.50 3.84 19.32; C194 1.82 5.24 19.55; H195 2.26 1.92 19.68; H196 2.64 3.11 20.94; H197 3.50 3.16 19.40; H198 2.77 5.52 19.06; H199 1.92 5.46 20.62; H200 1.04 5.89 19.15"}, "notes_on_the_results": {"doubts": ["Its product has a HfC₈H₂₃N₄ with no bond to the face or the layer. Whether that would stay wasn't calculated."]}}, {"sort": "scission of its Hf–NMe₂ bond", "equation": "Hf(NMe₂)₄ → Hf(NMe₂)₃* + NMe₂*"}], "not_searched": ["No attack on the inhibitor was searched, since none of the usual sorts suits it and this precursor."], "rates": {"celsius": [150, 250, 350], "gas_pressure_Pa": 10, "log10_collisions_with_a_site_per_second": [4.1, 4.1, 4.0], "the_whole_molecule": {"vibrations": "estimated", "entropy_of_adsorption_J_per_mol_K_at_250_C_and_1_bar": -215, "desorption": {"log10_prefactor_per_second_at_250_C": 19.1, "arrhenius_activation_energy_eV_at_250_C": {"r²SCAN+rVV10": 0.65, "optB88-vdW": 0.8}, "log10_rate_constant_per_second": {"r²SCAN+rVV10": [11.3, 12.8, "at once"], "rev-vdW-DF2": ["at once", "at once", "at once"], "optB88-vdW": [9.5, 11.4, 12.6]}}, "log10_share_of_sites_taken_if_it_did_not_react": {"r²SCAN+rVV10": [-7.2, -8.7, -9.8], "rev-vdW-DF2": [-8.9, -10.1, -10.9], "optB88-vdW": [-5.4, -7.3, -8.5], "spread": [3.5, 2.8, 2.4]}}, "reactions": [{"equation": "Hf(NMe₂)₄ → C₈H₂₃HfN₄* + H*, by C–H scission", "vibrations": "estimated", "over_its_transition_state_from_the_bound_molecule": {"log10_prefactor_per_second_at_250_C": 10.4, "arrhenius_activation_energy_eV_at_250_C": {"r²SCAN+rVV10": 2.07, "rev-vdW-DF2": 2.22, "optB88-vdW": 2.32}, "log10_rate_constant_per_second": {"r²SCAN+rVV10": [-14.2, -9.5, -6.3], "rev-vdW-DF2": [-16.0, -11.0, -7.5], "optB88-vdW": [-17.2, -11.9, -8.4], "spread": [3.0, 2.4, 2.1]}}, "log10_reverse_rate_constant_per_second": {"r²SCAN+rVV10": [-7.8, -4.5, -2.2], "rev-vdW-DF2": [-9.1, -5.5, -3.1], "optB88-vdW": [-9.8, -6.1, -3.6], "spread": [2.0, 1.6, 1.4]}, "log10_chance_that_a_colliding_molecule_reacts_before_it_leaves": {"r²SCAN+rVV10": [-25.5, -22.3, -20.1], "rev-vdW-DF2": [-29.0, -25.2, -22.5], "optB88-vdW": [-26.7, -23.3, -20.9], "spread": [3.5, 2.9, 2.4]}, "log10_rate_per_site_per_second_if_it_were_the_only_reaction": {"r²SCAN+rVV10": [-21.4, -18.3, -16.1], "rev-vdW-DF2": [-24.9, -21.1, -18.4], "optB88-vdW": [-22.6, -19.2, -16.9], "spread": [3.5, 2.8, 2.3]}}, {"equation": "Hf(NMe₂)₄ → Hf(NMe₂)₃* + NMe₂*"}]}}, "on_the_layer_with_one_molecule_missing": {"the_layer_alone": {"room_above_the_roomiest_site_Å": 2.9, "work_function_eV": 3.51, "dipole_e_Å": 1.14}, "binding": {"value": {"quantity": "adsorption energy of the whole precursor, which is negative where it binds", "eV": {"r²SCAN+rVV10": -0.88, "optB88-vdW": -1.04, "rev-vdW-DF2": -0.72}, "agreement": "The slab's 3 methods with dispersion agree on the sign, and span 0.32 eV, or 36% of r²SCAN+rVV10's value."}, "held_by": "no bond or hydrogen bond, going by distances", "shortest_distances_Å": {"its H to the face's Mo": 2.5}, "height_of_its_Hf_above_the_undisturbed_layer's_highest_heavy_atom_Å": 2.3, "bader_charge_of_the_bound_molecule_e": 0.01}, "reactions": [{"sort": "scission of one of its C–H bonds", "equation": "Hf(NMe₂)₄ → C₈H₂₃HfN₄* + H*, by C–H scission", "outcome": "DFT converged a saddle, which in the learned potential leads from the whole precursor to the products. On the way in between the inhibitors, the potential found no hump that lay above both its own top of the reaction and a level 1.1 eV under the gas.", "values": [{"quantity": "energy of the saddle, from the layer and the gas apart", "eV": {"r²SCAN+rVV10": -0.23, "optB88-vdW": -0.2, "rev-vdW-DF2": 0.0}, "agreement": "The slab's 3 methods with dispersion span 0.23 eV, or 100% of r²SCAN+rVV10's value."}, {"quantity": "barrier, from the bound precursor to the saddle", "eV": {"r²SCAN+rVV10": 0.65, "optB88-vdW": 0.84, "rev-vdW-DF2": 0.72}, "agreement": "The slab's 3 methods with dispersion span 0.19 eV, or 29% of r²SCAN+rVV10's value."}, {"quantity": "that top less the same reaction's on the clean face, each from its own reactants apart, in its own cell and at its own best site, which needn't be the same one", "eV": {"r²SCAN+rVV10": 3.01, "optB88-vdW": 2.58, "rev-vdW-DF2": 2.82}, "agreement": "The slab's 3 methods with dispersion agree on the sign, and span 0.43 eV, or 14% of r²SCAN+rVV10's value."}, {"quantity": "reaction energy with all the products on the surface, from the layer and the gas apart", "eV": {"r²SCAN+rVV10": -1.19, "optB88-vdW": -1.09, "rev-vdW-DF2": -0.87}, "agreement": "The slab's 3 methods with dispersion agree on the sign, and span 0.32 eV, or 27% of r²SCAN+rVV10's value."}], "states": [{"state": "the reaction's top", "energy_eV": -0.23, "lengths_Å": {"C150–H153": 1.58, "H153–Mo77": 1.82, "C150–Mo77": 2.29}, "height_of_its_Hf_above_the_undisturbed_layer's_highest_heavy_atom_Å": 1.8, "bonded_neighbours_Å": {"Mo77": "H153 1.82, H154 1.98, C150 2.29, 10 Mo at 2.60 to 3.21", "C150": "H155 1.09, H154 1.20, N151 1.37, Mo77 2.29", "H153": "Mo77 1.82"}, "bader_charges_e": {"Mo77": 0.2, "C150": 0.3, "H153": -0.2}, "work_function_eV": 2.8, "dipole_e_Å": 1.74}, {"state": "the products on the surface", "energy_eV": -1.19, "lengths_Å": {"C150–H153": 2.95, "H153–Mo77": 2.0, "C150–Mo77": 2.29}, "height_of_its_Hf_above_the_undisturbed_layer's_highest_heavy_atom_Å": 1.5, "bonded_neighbours_Å": {"Mo77": "H153 2.00, C150 2.29, 10 Mo at 2.54 to 3.22", "C150": "H155 1.09, H154 1.17, N151 1.44, Mo77 2.29, Mo72 2.56", "H153": "Mo82 1.92, Mo77 2.00, Mo81 2.02"}, "bader_charges_e": {"Mo77": 0.34, "C150": 0.03, "H153": -0.49}, "work_function_eV": 3.18, "dipole_e_Å": 1.42}], "positions_Å": {"the reaction's top": "Mo77 -1.14 10.25 12.76; Hf149 -1.51 10.82 18.16; C150 -1.06 10.17 15.04; N151 -1.62 10.92 16.05; C152 -2.24 12.14 15.62; H153 -2.30 9.88 14.12; H154 -0.24 10.79 14.43; H155 -0.60 9.25 15.41; H156 -1.54 12.74 15.01; H157 -2.57 12.74 16.47; H158 -3.14 11.95 14.99; C159 -4.03 9.61 19.23; N160 -3.39 10.87 18.91; C161 -4.24 12.00 19.19; H162 -4.95 9.46 18.64; H163 -3.37 8.77 19.01; H164 -4.30 9.56 20.29; H165 -3.74 12.94 18.95; H166 -4.53 12.04 20.25; H167 -5.17 11.96 18.60; C168 0.93 9.41 18.17; N169 -0.41 9.23 18.71; C170 -0.53 8.04 19.52; H171 1.00 10.35 17.59; H172 1.23 8.60 17.49; H173 1.69 9.48 18.97; H174 -1.53 7.96 19.94; H175 -0.32 7.13 18.95; H176 0.18 8.07 20.36; C177 -1.03 13.85 18.65; N178 -0.57 12.49 18.83; C179 0.66 12.49 19.62; H180 -1.90 13.90 17.99; H181 -1.31 14.31 19.60; H182 -0.25 14.47 18.19; H183 0.98 11.47 19.84; H184 1.47 13.01 19.09; H185 0.51 13.00 20.58"}}, {"sort": "scission of its Hf–NMe₂ bond", "equation": "Hf(NMe₂)₄ → Hf(NMe₂)₃* + NMe₂*", "outcome": "Its products didn't keep their bonds as DFT relaxed them."}], "not_searched": ["No attack on the inhibitor was searched, since none of the usual sorts suits it and this precursor."], "rates": {"celsius": [150, 250, 350], "gas_pressure_Pa": 10, "log10_collisions_with_a_site_per_second": [4.1, 4.1, 4.0], "the_whole_molecule": {"vibrations": "estimated", "entropy_of_adsorption_J_per_mol_K_at_250_C_and_1_bar": -215, "desorption": {"log10_prefactor_per_second_at_250_C": 19.1, "arrhenius_activation_energy_eV_at_250_C": {"r²SCAN+rVV10": 0.77, "optB88-vdW": 0.92}, "log10_rate_constant_per_second": {"r²SCAN+rVV10": [9.9, 11.7, 12.9], "rev-vdW-DF2": [11.9, "at once", "at once"], "optB88-vdW": [8.1, 10.2, 11.6], "spread": [3.8, null, null]}}, "log10_share_of_sites_taken_if_it_did_not_react": {"r²SCAN+rVV10": [-5.8, -7.6, -8.8], "rev-vdW-DF2": [-7.8, -9.2, -10.2], "optB88-vdW": [-3.9, -6.1, -7.6], "spread": [3.9, 3.1, 2.6]}}, "reactions": [{"equation": "Hf(NMe₂)₄ → C₈H₂₃HfN₄* + H*, by C–H scission", "note": "By r²SCAN+rVV10 at 150 °C its H could return within a second, so its rate holds only if that H is carried off.", "vibrations": "estimated", "over_its_transition_state_from_the_bound_molecule": {"log10_prefactor_per_second_at_250_C": 11.1, "arrhenius_activation_energy_eV_at_250_C": {"r²SCAN+rVV10": 0.45, "rev-vdW-DF2": 0.52, "optB88-vdW": 0.64}, "log10_rate_constant_per_second": {"r²SCAN+rVV10": [5.7, 6.7, 7.4], "rev-vdW-DF2": [4.9, 6.1, 6.9], "optB88-vdW": [3.5, 4.9, 5.9], "spread": [2.2, 1.8, 1.5]}}, "log10_reverse_rate_constant_per_second": {"r²SCAN+rVV10": [1.7, 3.9, 5.5], "rev-vdW-DF2": [2.7, 4.8, 6.2], "optB88-vdW": [2.5, 4.6, 6.0], "spread": [1.0, 0.9, 0.7]}, "log10_chance_that_a_colliding_molecule_reacts_before_it_leaves": {"r²SCAN+rVV10": [-4.2, -5.0, -5.4], "rev-vdW-DF2": [-7.0, -7.2, -7.3], "optB88-vdW": [-4.6, -5.3, -5.7], "spread": [2.8, 2.2, 1.9]}, "log10_rate_per_site_per_second": {"r²SCAN+rVV10": [-0.1, -0.9, -1.4], "rev-vdW-DF2": [-2.8, -3.1, -3.3], "optB88-vdW": [-0.5, -1.2, -1.7], "spread": [2.7, 2.2, 1.9]}}]}}, "run_times": ["annealing of the layer with the learned potential PET-MAD and D3(BJ), 2 runs (148 to 163 atoms): 433 to 744 s each on 16 vCPUs (AMD EPYC).", "search for the precursor's poses on the layer with the learned potential PET-MAD and D3(BJ), 2 runs (185 to 200 atoms): 726 to 783 s each on 16 vCPUs (AMD EPYC).", "search for the precursor's reaction in the layer with the learned potential PET-MAD and D3(BJ), 4 runs (185 to 200 atoms): 2,033 to 4,570 s each on 16 vCPUs (AMD EPYC, Intel Xeon).", "r²SCAN+rVV10 relaxation of a molecule in the DFT code, with the learned potential PET-MAD choosing the steps (37 atoms): 169 s on 16 vCPUs (AMD EPYC).", "r²SCAN+rVV10 single point of a molecule in the DFT code, with a search for lower electronic states (37 atoms): 47 s on 16 vCPUs (AMD EPYC).", "r²SCAN+rVV10 relaxation, with the learned potential PET-MAD choosing the steps, 14 runs (148 to 200 atoms): 89 to 2,146 s each on 16 vCPUs (AMD EPYC, Intel Xeon).", "anneals by molecular dynamics, and relaxations with a learned potential, and not DFT, 8 runs (185 to 200 atoms): 76 to 241 s each on one shared H100.", "r²SCAN+rVV10 single point, with a search for lower electronic states, 11 runs (148 to 200 atoms): 1,161 to 4,402 s each on 16 vCPUs (AMD EPYC, Intel Xeon).", "r²SCAN+rVV10 search for a saddle in the DFT code, with the learned potential PET-MAD choosing the steps, 5 runs (185 to 200 atoms): 868 to 3,011 s each on 16 vCPUs (AMD EPYC, Intel Xeon).", "r²SCAN+rVV10 relaxation, with the learned potential PET-MAD choosing the steps (200 atoms): 749 s on 32 vCPUs (Intel Xeon).", "r²SCAN+rVV10 single point, with a search for lower electronic states (200 atoms): 2,605 s on 32 vCPUs (Intel Xeon).", "r²SCAN+rVV10 held relaxation, with the learned potential PET-MAD choosing the steps (200 atoms): 817 s on 16 vCPUs (Intel Xeon).", "rev-vdW-DF2 single point, with a search for lower electronic states, 10 runs (148 to 200 atoms): 500 to 2,258 s each on 16 vCPUs (AMD EPYC, Intel Xeon).", "optB88-vdW single point, with a search for lower electronic states, 10 runs (148 to 200 atoms): 659 to 2,216 s each on 16 vCPUs (AMD EPYC, Intel Xeon).", "rev-vdW-DF2 single point of a molecule in the DFT code, with a search for lower electronic states (37 atoms): 23 s on 16 vCPUs (AMD EPYC).", "optB88-vdW single point of a molecule in the DFT code, with a search for lower electronic states (37 atoms): 24 s on 16 vCPUs (AMD EPYC).", "rev-vdW-DF2 single point, with a search for lower electronic states (200 atoms): 728 s on 32 vCPUs (Intel Xeon).", "optB88-vdW single point, with a search for lower electronic states (200 atoms): 2,036 s on 32 vCPUs (Intel Xeon)."]}